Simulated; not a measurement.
{"property": "capture of carriers at a defect's level", "host": "β-Si₃N₄", "formula": "Si3N4", "space_group": "P6_3/m", "defect": "O on a site of N next to a vacancy of N", "symbol": "O_N–v_N", "level": "(+2/+1)", "lies_on": "site 1 of N's 2 kinds (3 Si at a mean 1.73 Å in the crystal) and site 2 of N's 2 kinds (3 Si at a mean 1.74 Å in the crystal)", "method": "Every value is calculated by DFT, and not measured, in our plane-wave PAW DFT code. Each is under its method's name: the screened hybrid HSE06; DD-r²SCAN, which is r²SCAN with a share of 1/ε∞ = 0.248 of unscreened exact exchange; the middle-range hybrid HISS; or plain r²SCAN, whose gap is too narrow. The cell has 168 sites, on r²SCAN's lattice, with one mean-value k-point and smooth cutoffs centred on 510 eV (HSE06 and HISS) and 540 eV (DD-r²SCAN and r²SCAN). Each charge's start came from a search of many sites, shapes and spins in r²SCAN and HSE06, on an earlier build. HSE06 relaxed those starts. To find two states that a downhill path joins, one charge's structure is then given the other charge and relaxed. Each method relaxed both states at those spins, and followed each along the line through the minima, with closed shells kept unpolarised. Lower electronic states were searched for at both minima's structures, and not at the other points. The points take a looser SCF tolerance than the default, which moved a test's energy by under 0.2 meV. Where the carrier leaves its orbital on the defect, the difference of the two curves is extended as a straight line. Levels have Kumagai and Oba's correction (Phys. Rev. B 89, 195205), and count from that method's own band edges. The ions beyond the cell are added, as a second vibration that a point charge displaces, to the relaxation energies, Huang–Rhys factors, light, barriers and cross-sections. Cross-sections follow Alkauskas, Yan and Van de Walle (Phys. Rev. B 90, 075202), on each method's anharmonic curves. All take HSE06's electron–phonon coupling with the bands within 26 meV of the edge, uncorrected for the cell's charge, and a point charge's Sommerfeld factor at HSE06's harmonic mean mass. That analysis is by our own code. There is no spin–orbit coupling, dispersion term, vibrational entropy or narrowing of the gap by vibrations.", "lab_check": {"result": "This kind missed most of the marks that were set before it was compared with measurements. Only its levels passed. The figures are HSE06's, mostly for Si, Ge and GaN, and no gate oxide or silicon nitride was checked.", "levels": "Passed in HSE06 and DD-r²SCAN, and missed in the other two. 55 of 57 were found, and missed by 0.13 eV on average (10% of the gap), and by up to 0.67. DD-r²SCAN's missed by 0.13, HISS's by 0.18 and r²SCAN's by 0.28. Differences within a host missed by 0.14 eV, which is 90% of their mean size, though those over 0.2 eV had the right sign in 93% of pairs. The only three in oxides (Ga₂O₃ and ZnO) were all about 0.4 eV too shallow (34 to 71% of their depth). HSE06's gaps of GaN and AlN are 8% too narrow, and the other hybrids' 5 to 16% too wide. Oxides' gaps may be further off.", "relaxation_energies": "Missed. 20 were too large by 0.17 eV on average (53% of the measured mean), as an offset and not a factor, and the other hybrids' were larger still. In GaN about 0.07 eV of that comes from how the measured ones are defined. Changes within a host were good to 28%, and those over 0.1 eV had the right sign in 96% of pairs. Ten phonon energies were 37% too low, largely as they leave out the ions beyond the cell.", "light": "Missed. All 16 energies were too low, by 0.45 eV on average (17%; DD-r²SCAN's missed by 12% and HISS's by 11%) and by up to 1.3 in ZnO, though changes over 0.2 eV within a host all had the right sign. Ten widths in GaN were within 11% on average, but their order was unreliable.", "cross_sections": "Missed badly. 30 of 44 got a value. The 16 that release under three times their relaxation energy were off by a median factor of 10, and by up to 10⁵. The other 14 were off by a median factor of about 6,000, and by up to 10¹⁰ or more, nearly all too low, as were all 7 at attractive centres.", "barriers": "Missed. The cross-sections' own had a value for only 11, which missed by 0.02 eV on average, or as much as their size. Of the 16 classical barriers on the curves, 8 were under 0.1 eV, and the rest were 0.12 to 2.3 eV. So a high barrier or a small cross-section here doesn't show that the real capture is slow."}, "known_error": "A random sample, of 69 levels of 25 defects, was repeated in HSE06 in a cell about twice as large, at one k-point. In gaps over 2 eV the levels moved by 0.3% of the gap on average, the relaxation energies by 1.5% of their mean and the barriers by 5% of theirs. In narrower gaps those were 1.3%, 7% and 27%, the last mostly in a few cases. Cross-sections typically moved under twofold, but at worst by over 10⁵ (in Ge). By the later, fuller set of those repeats, about one in nine distances between the minima, and one in seven Huang–Rhys factors, moved by 10% or more. Searching 26 crossings in all coordinates changed their barriers by about 20% of their mean, and lowered 5 by over 0.1 eV. In a small cell, VASP's HSE06 repeated 172 sums of the two relaxation energies to 0.3% of their mean in the wider gaps, and to 0.5% in the narrower. In one more it ended in another electronic state, and was 55% higher. A barrier that rests on an extended curve is rough. Searching 61 defects again, with three times the random moves, found a lower state at 7 of their 183 stable charges (4%).", "definitions": "Q is the mass-weighted distance along the straight line from the higher charge's minimum (x = 0) to the lower's (x = 1). A charge's relaxation energy is its energy at the other's structure above its own minimum. Its phonon energy is from the cell's curvature along Q about that minimum, and its Huang–Rhys factor counts the phonons in its relaxation. A barrier on the curves is the least classical energy at which the two states meet, with the carrier at its band's edge. Tunnelling or a crossing off the line can make a real activation energy far lower, and a repulsive centre's field adds to it. Marcus's is (released − λ)²/4λ, for the mean relaxation energy λ, where the two are within twofold. A capture is inverted if it releases more than the final charge's relaxation energy. Light's energies are vertical ones, between the level and that band's edge. They're given where they lie in the gap and both charges keep the carrier on the defect, and don't show that it glows. A width is at half height, for a Gaussian. It takes one vibration along the line for all those in the cell, and so is narrower than they would give wherever soft and stiff ones both take part. A cross-section is for direct capture by many phonons alone, into one final structure, and is the coefficient over √(3kT/m), with the density-of-states mass. It leaves out capture through excited or hydrogen-like states, other vibrations, Auger capture and light, so a real one can be far larger. The carrier is taken to be in its band, though many oxides trap holes by themselves. A host's atom between the sites, with an empty site beside it, has sometimes just swung aside by about 1 Å, with its bonds whole. A small v is a vacancy.", "notes_with_values_in_HSE06_unless_they_name_another_method": ["Some of these results are doubtful; see the notes after them."], "band_gap_eV": {"HSE06": 5.77, "DD-r²SCAN": 6.95, "HISS": 6.62, "r²SCAN": 4.99}, "level_above_valence_band_eV": {"HSE06": 1.77, "DD-r²SCAN": 2.29, "HISS": 2.31, "r²SCAN": 1.11}, "distance_between_the_minima_u½Å": {"HSE06": 3.45, "DD-r²SCAN": 3.6, "HISS": 3.67, "r²SCAN": 3.24}, "longest_move_of_an_atom_Å": {"HSE06": 0.45, "DD-r²SCAN": 0.49, "HISS": 0.49, "r²SCAN": 0.45}, "part_of_each_relaxation_energy_from_ions_beyond_the_cell_eV": 0.21, "states": [{"charge": 2, "net_spin_μB": 0, "structure_in_HSE06": "One O lies on a 3-fold site of N, with 3 Si at 1.77 to 1.86 Å. A 3-fold site of N is empty, 2.85 Å from the O.", "relaxation_energy_eV": {"HSE06": 1.42, "DD-r²SCAN": 1.5, "HISS": 1.6, "r²SCAN": 1.29}, "phonon_energy_meV": {"HSE06": 36, "DD-r²SCAN": 38, "HISS": 38, "r²SCAN": 37}, "Huang_Rhys_factor": {"HSE06": 35.0, "DD-r²SCAN": 36.0, "HISS": 38.0, "r²SCAN": 31.0}}, {"charge": 1, "net_spin_μB": 1, "structure_in_HSE06": "One O lies on a 3-fold site of N, with 2 Si at 1.68 Å. A 3-fold site of N is empty, 2.93 Å from the O. Of the host's other atoms, these have drawn together: Si–Si from 3.00 to 2.51 Å.", "relaxation_energy_eV": {"HSE06": 1.77, "DD-r²SCAN": 1.87, "HISS": 1.96, "r²SCAN": 1.56}, "phonon_energy_meV": {"HSE06": 43, "DD-r²SCAN": 43, "HISS": 44, "r²SCAN": 42}, "Huang_Rhys_factor": {"HSE06": 38.0, "DD-r²SCAN": 40.0, "HISS": 42.0, "r²SCAN": 34.0}}], "electron_capture": {"reaction": "O_N–v_N(+2) + e⁻ → O_N–v_N(+1)", "centre": "attractive", "energy_released_eV": {"HSE06": 3.99, "DD-r²SCAN": 4.66, "HISS": 4.31, "r²SCAN": 3.88}, "barrier_rests_on_an_extended_curve_in": "HSE06, HISS and r²SCAN", "barrier_on_the_curves_eV": {"DD-r²SCAN": "not found, as too few points count", "r²SCAN": "1.7 to over 2.5, by where the extension begins"}, "Marcus's_barrier_eV": {"HSE06": 0.9, "DD-r²SCAN": 1.31, "HISS": 0.9, "r²SCAN": 1.06}, "emitted_light_eV": {"HSE06": 2.22, "DD-r²SCAN": 2.79, "HISS": 2.35, "r²SCAN": 2.32}, "its_width_at_0_K_eV": {"HSE06": 0.56, "DD-r²SCAN": 0.57, "HISS": 0.57, "r²SCAN": 0.54}, "absorbed_light_that_frees_the_carrier_eV": {"HSE06": 5.42, "DD-r²SCAN": 6.16, "HISS": 5.91}, "doubts_on_the_cross_section": "With the coupling at O_N–v_N(+2) instead, HSE06 gives 5.5e-23 cm². An attractive centre often captures much faster through its hydrogen-like states.", "direct_multiphonon_cross_section_at_300_K_cm²": {"HSE06": "under 1e-24", "HISS": "under 1e-24"}, "in_HSE06": {"coupling_eV_per_u½Å": 0.0018, "coupling_taken_at": "O_N–v_N(+1)", "Sommerfeld_factor_at_300_K": 29.0}}, "hole_capture": {"reaction": "O_N–v_N(+1) + h⁺ → O_N–v_N(+2)", "centre": "repulsive", "energy_released_eV": {"HSE06": 1.77, "DD-r²SCAN": 2.29, "HISS": 2.31, "r²SCAN": 1.11}, "barrier_on_the_curves_eV": {"HSE06": 0.04, "r²SCAN": 0.01}, "Marcus's_barrier_eV": {"HSE06": 0.0, "DD-r²SCAN": 0.06, "HISS": 0.04, "r²SCAN": 0.02}, "emitted_light_eV": {"HSE06": 0.35, "DD-r²SCAN": 0.79, "HISS": 0.71}, "its_width_at_0_K_eV": {"DD-r²SCAN": 0.53, "HISS": 0.54}, "absorbed_light_that_frees_the_carrier_eV": {"HSE06": 3.54, "DD-r²SCAN": 4.16, "HISS": 4.27, "r²SCAN": 2.67}, "doubts_on_the_cross_section": "The coupling along the line is very weak, as it is where symmetry forbids it, so other vibrations, or a band just past the edge, may carry the capture. With the coupling at O_N–v_N(+1) instead, HSE06 gives 7.3e-23 cm².", "direct_multiphonon_cross_section_at_300_K_cm²": {"HSE06": 8e-21, "DD-r²SCAN": 3.1e-22, "HISS": 7.4e-22, "r²SCAN": 1.5e-20}, "its_range_among_the_hybrids_in_decades": 1.4, "in_HSE06": {"coupling_eV_per_u½Å": 0.0021, "coupling_taken_at": "O_N–v_N(+2)", "Sommerfeld_factor_at_300_K": 0.00019, "coefficient_at_300_K_cm³_per_s": 9.3e-14, "cross_section_cm²": {"150 K": 5.4e-22, "450 K": 2.9e-20}, "its_activation_energy_near_300_K_eV": 0.09}}, "agreement_between_methods": {"the_level_lies": {"in the gap's lower half": "HSE06, DD-r²SCAN, HISS and r²SCAN"}, "the_lower_barrier_on_the_curves_is": {"the hole's": "HSE06 and HISS"}, "the_electron's_capture_is": {"inverted": "HSE06, DD-r²SCAN, HISS and r²SCAN"}, "the_hole's_capture_is": {"inverted": "HSE06, DD-r²SCAN and HISS", "not inverted": "r²SCAN"}, "range_of_λ_among_the_hybrids_as_percent_of_its_mean": 11}, "atoms_in_HSE06": {"orbital_that_takes_the_carrier": "By Löwdin's projections at x = 0.5 and one k-point, which can make like atoms differ, it has 30% on Si5 (mostly p), 19% on Si1 (mostly p), 11% on N1 (mostly p) and 10% on Si2 (mostly p), and 3% on the half of the atoms that is furthest from the defect.", "bonds_and_near_distances_that_change_most_Å_from_+2_to_+1": ["Si5–Si1 3.303 → 2.507", "Si1–O1 1.865 → 2.388", "Si5–Si2 3.459 → 3.257", "Si4–O1 1.772 → 1.681", "Si3–O1 1.771 → 1.681", "Si5–N2 1.662 → 1.714", "N3–Si5 1.662 → 1.714", "Si5–N1 1.658 → 1.707"], "shortest_distances_between_a_vacancy's_neighbours_Å": ["Si–Si 2.73 → 2.71 (3.00 in the perfect crystal)", "Si–Si 3.30 → 2.51 (3.00 in the perfect crystal)", "Si–Si 3.46 → 3.26 (3.00 in the perfect crystal)"], "columns": "atom | place at x = 0, in Å from the defect's middle | move to x = 1, in Å | moments at x = 0 and 1, in μB | Bader charges likewise", "nearest_atoms": ["O1 | 0.71 -1.23 0.00 | 0.10 -0.04 0.00 | 0.00 0.03 | -1.72 -1.68", "Si1 | -0.90 -0.29 0.00 | -0.26 0.37 0.00 | 0.00 0.23 | 2.16 1.79", "Si2 | 0.84 1.81 0.00 | 0.09 0.00 0.00 | 0.00 0.16 | 2.61 2.62", "Si3 | 1.55 -1.67 -1.50 | 0.00 0.00 0.04 | 0.00 0.00 | 3.20 3.22", "Si4 | 1.55 -1.67 1.50 | 0.00 0.00 -0.04 | 0.00 0.00 | 3.21 3.22", "Si5 | -2.53 2.58 0.00 | 0.24 -0.26 0.00 | 0.00 0.20 | 3.06 2.57", "N1 | -3.53 1.26 0.00 | -0.14 0.05 0.00 | 0.00 0.12 | -2.38 -2.36", "N2 | -2.18 3.26 1.47 | 0.02 -0.04 -0.02 | 0.00 0.02 | -2.38 -2.39", "N3 | -2.18 3.26 -1.48 | 0.02 -0.04 0.03 | 0.00 0.02 | -2.38 -2.39"]}, "curves_in_HSE06": {"columns": "x | Q in u½Å | the cell's energy in eV above its own minimum, of O_N–v_N(+2) | of O_N–v_N(+1). Brackets mark a point that the curve leaves out, as one charge's electrons are changing their state there or before it, and a dash one that wasn't obtained.", "points": ["-0.84 | -2.91 | 2.674 | –", "-0.68 | -2.34 | 1.462 | –", "-0.49 | -1.70 | 0.651 | (2.857)", "-0.31 | -1.07 | 0.221 | (2.322)", "0.00 | 0.00 | 0.000 | 1.564", "0.25 | 0.86 | 0.098 | 0.973", "0.50 | 1.72 | 0.346 | 0.482", "0.75 | 2.59 | 0.713 | 0.137", "1.00 | 3.45 | 1.217 | 0.000", "1.26 | 4.35 | 1.999 | 0.217", "1.42 | 4.90 | 2.703 | 0.647", "1.58 | 5.47 | 3.738 | 1.458", "1.73 | 5.98 | 5.095 | 2.666"]}, "host_crystal": {"primitive_cell_Å": ["0.0000 0.0000 -2.9061", "3.8027 -6.5865 0.0000", "-7.6055 0.0000 0.0000"], "supercell_matrix": [[0, 2, 1], [0, 1, -1], [-4, -1, 0]], "nearest_image_Å": 13.2, "means_over_directions_in_r²SCAN": {"optical_permittivity": 4.02, "static_permittivity": 7.75, "mean_longitudinal_optical_phonon_meV": 130}, "masses_of_one_band_and_valley_in_HSE06": {"electron": {"density_of_states": 0.71, "harmonic_mean": 0.47}, "hole": {"density_of_states": 1.0, "harmonic_mean": 0.96}}}, "notes_on_the_results": {"notes_with_values_in_HSE06_unless_they_name_another_method": ["This O_N–v_N(+2) lies 0.53 eV above the lowest that was found at that charge, and so is metastable. The level between the two charges' lowest states is at 2.31 eV from the valence band's edge.", "O_N–v_N(+1) is never the lowest charge (a negative U), by at least 0.30 eV: +2 and 0 are equal at 2.00 eV from the valence band's edge.", "In the search for starts this pair at +2 lay above its separated parts at every Fermi level, so there it isn't bound, and would last only while they can't move.", "In r²SCAN the range of the electron's barrier includes an extension from a point at which two orbitals seem to mix, which tends to be too high."]}, "run_times": ["HSE06 relaxation and search for lower electronic states in our DFT code, 4 runs (167 atoms): 16 to 30 s each on one H100.", "HSE06 in our DFT code: both charges' relaxations, the points of both curves, and the searches for lower electronic states (167 atoms): 140 s on one H100.", "HSE06 relaxation of the perfect supercell, and band edges in the primitive cell, in our DFT code (168 atoms): 12 s on one H200.", "HSE06 electron–phonon couplings with the band edges in our DFT code (167 atoms): 110 s on one H100.", "DD-r²SCAN in our DFT code: both charges' relaxations, the points of both curves, and the searches for lower electronic states (167 atoms): 163 s on one H100.", "DD-r²SCAN relaxation of the perfect supercell, and band edges in the primitive cell, in our DFT code (168 atoms): 16 s on one H200.", "HISS in our DFT code: both charges' relaxations, the points of both curves, and the searches for lower electronic states (167 atoms): 193 s on one H100.", "HISS relaxation of the perfect supercell, and band edges in the primitive cell, in our DFT code (168 atoms): 27 s on one H200.", "r²SCAN in our DFT code: both charges' relaxations, the points of both curves, and the searches for lower electronic states (167 atoms): 525 s on 32 vCPUs (AMD EPYC 9755).", "r²SCAN relaxation of the perfect supercell, and band edges in the primitive cell, in our DFT code (168 atoms): 9 s on 32 vCPUs (AMD EPYC)."]}